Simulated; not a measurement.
{"formula": "In7AlP8", "space_group": "F-43m", "property": "effective masses", "method": {"name": "r²SCAN+rVV10 without spin–orbit coupling or phonons, as the bare bands' conductivity masses, averaged over each edge's carriers at 300 K", "program": "The DFT code and BoltzTraP2 26.3.1", "known_error": "In our tests against HSE06 with spin–orbit coupling, r²SCAN's mean masses were 8% off for the electrons of 12 semiconductors and 13% off for the holes of nine, which were mostly too light."}, "notes": ["The distance to the next band is the least at one k-point, among the states within 0.1 eV of the edge.", "Spin–orbit coupling on its heavy atoms can change the masses markedly.", "Spin–orbit coupling splits a degenerate valence top, and in our tests on nine cubic crystals made the holes' density-of-states mass 1.8 times lighter.", "The calculated cell is nearly 8 copies of a smaller one. That folds the bands, so the next band can be the same one, brought from another wavevector.", "The remaining notes are on the crystal's structure and ground state.", "The gap in r²SCAN+rVV10 is typically 20 to 30% too narrow, by our tests."], "structure": {"cell": {"a": 11.663}, "sites": [["In", "4a", 0, 0, 0], ["In", "24g", 0.0006, 0.25, 0.25], ["Al", "4b", 0.5, 0.5, 0.5], ["P", "16e", 0.3806, 0.3806, 0.3806], ["P", "16e", 0.875, 0.875, 0.875]], "relaxed_in": "r²SCAN+rVV10", "starting_structure": "an ordered model of a disordered alloy, made by putting other elements into a structure from the Materials Project or the Crystallography Open Database and relaxing it with the learned potential PET-OMat"}, "values": {"electron_mass_mₑ": 0.11, "electron_density_of_states_mass_mₑ": 0.11, "effective_density_of_conduction_states_at_300_K_per_cm3": 8.8e+17, "distance_to_the_next_conduction_band_eV": 0.42, "hole_mass_mₑ": 0.51, "hole_density_of_states_mass_mₑ": 1.8, "effective_density_of_valence_states_at_300_K_per_cm3": 5.9e+19, "distance_to_the_next_valence_band_eV": 0.0}, "ground_state": {"method": "r²SCAN+rVV10", "program": "dft", "energy_above_hull_meV_per_atom": 9, "magnetic_order": "none"}, "notes_on_the_results": {"notes": ["Three bands meet at the valence top."]}, "run_times": {"this_property": ["r²SCAN+rVV10 single point with band energies (16 atoms, 3×3×3 k-mesh, bands at 10 k-points): 13 s on 4 vCPUs (AMD EPYC).", "r²SCAN+rVV10 single point with band energies, 5 runs (16 atoms, 3×3×3 k-mesh): from 14 s (bands at 53 k-points) to 29 s (bands at 320 k-points) on 16 vCPUs (AMD EPYC), summing to 1.8 min.", "BoltzTraP2, band interpolation and Boltzmann transport (16 atoms, 7 bands, 356 irreducible k-points): 5 s on 4 vCPUs (Intel Xeon).", "Together these used 30 vCPU-minutes."]}}